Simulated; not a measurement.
{"formula": "LuCoGa5", "space_group": "P4/mmm", "property": "Bader charges", "method": {"name": "r²SCAN, with Bader's analysis of the density", "program": "our DFT code", "known_error": "In our tests on over 100 crystals, our DFT code's and VASP's mean charges of an element differed by 0.01 e in the median, and by about 0.3 e at most, in perchlorates, where our DFT code's match a calculation with all the electrons."}, "notes": ["Sites are numbered by element in the order of the structure's list, and are given only where an element's atoms differ by 0.05 e or more.", "A Bader charge is not an oxidation state: in a salt it's usually smaller, and in an alloy it also counts how the atoms share the space.", "Our own script averages the atoms' charges, and gives any maximum of the density on a bond between two like atoms of a non-metal or metalloid to those atoms.", "Electrons between the atoms, as in an electride, count as an atom's unless the density has a maximum there."], "values": {"mean_charges_e": {"Lu": 1.45, "Co": -0.57, "Ga": -0.18}, "charges_of_unlike_sites_e": {"Ga1": -0.55, "Ga2": -0.08}, "mean_basin_volumes_Å3": {"Lu": 14.1, "Co": 13.7, "Ga": 17.3}}, "structure": {"cell": {"a": 4.143, "c": 6.67}, "sites": [["Lu", "1a", 0, 0, 0], ["Co", "1b", 0, 0, 0.5], ["Ga", "1c", 0.5, 0.5, 0], ["Ga", "4i", 0, 0.5, 0.3085]], "relaxed_in": "r²SCAN", "starting_structure": "a calculated one from the Materials Project"}, "ground_state": {"method": "r²SCAN", "program": "our DFT code", "energy_above_hull_meV_per_atom": 0, "magnetic_order": "none"}, "run_times": {"this_property": ["Our DFT code, r²SCAN single point with Bader charges (7 atoms, 720 k-points): 28 s on 4 vCPUs (AMD EPYC)."]}}